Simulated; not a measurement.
{"formula": "Sr2HfTe4", "space_group": "Pbam", "property": "electric field gradients and quadrupole couplings", "method": {"name": "r²SCAN+rVV10", "program": "dft", "known_error": "In our tests on 74 crystals, 83 quadrupole couplings of various elements lay typically 10% from the measured ones, and within 25% four times in five, though small ones can be far off."}, "notes": ["The gradients are for atoms at rest. Vzz is the tensor's principal value of largest size. A coupling is the size of eQVzz/h, for the isotope's tabulated quadrupole moment Q (Stone, IAEA, INDC(NDS)-0833, 2021). A site's number counts its element's sites in the structure's order.", "Spin–orbit coupling is left out, which can move the gradients at and beside Hf and Te. In our tests it moved some heavy elements' by next to nothing, and Bi's in Bi₂Se₃ by over half.", "The remaining notes are on the crystal's structure and ground state.", "Without spin–orbit coupling, a narrow gap in r²SCAN+rVV10 of a compound of Sb, Te, Hg or Tl can be too wide as well as too narrow.", "With spin–orbit coupling a gap in r²SCAN+rVV10 is usually too narrow, so it needn't be nearer the real one than the gap without."], "caution": "Some of these results are doubtful; see the notes after them.", "structure": {"cell": {"a": 8.207, "b": 13.351, "c": 4.421}, "sites": [["Sr", "4g", 0.0947, 0.321, 0], ["Hf", "2b", 0, 0, 0.5], ["Te", "4g", 0.2261, 0.0512, 0], ["Te", "4h", 0.1192, 0.7993, 0.5]], "relaxed_in": "r²SCAN+rVV10", "starting_structure": "a guess, made by putting other elements into a known structure and scaling its cell"}, "values": {"sites": {"Sr": {"Vzz_1e21_V_per_m2": 3.77, "asymmetry": 0.91, "isotope": "87Sr", "quadrupole_coupling_size_MHz": 27.8, "highest_NQR_line_MHz": 4.3}, "Hf": {"Vzz_1e21_V_per_m2": -16.2, "asymmetry": 0.09, "Vzz_axis": "towards a neighbouring Te", "isotope": "177Hf", "quadrupole_coupling_size_MHz": 1316, "highest_NQR_line_MHz": 282}, "Te1": {"Vzz_1e21_V_per_m2": -11.7, "asymmetry": 0.7}, "Te2": {"Vzz_1e21_V_per_m2": 5.54, "asymmetry": 0.92}}}, "ground_state": {"method": "r²SCAN+rVV10", "program": "dft", "energy_above_hull_meV_per_atom": 86, "magnetic_order": "none"}, "notes_on_the_results": {"notes": ["Among the atoms of Hf, Vzz lies along 2 different directions.", "Where the asymmetry is near 1, Vzz's sign and axis say little."]}, "run_times": {"this_property": ["r²SCAN+rVV10 single point with electric field gradients (14 atoms, 72 k-points): 40 s on 4 vCPUs (AMD EPYC)."]}}